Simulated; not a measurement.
{"step": "Ta(NH)Cl5* → Ta(NH)Cl4* + Cl*", "face": "ε-TaN(10-11)", "about": "Part of a network of reactions for the thermal atomic layer deposition of TaN on itself. The slab was cut from the crystal at rev-vdW-DF2's lattice (a = 5.210, c = 2.913 Å), and is 9.2 Å thick, with its lowest 58% of atoms held and N outermost. In rev-vdW-DF2 it had the lowest surface energy of 12 endings with the film's own formula, of 4 low-index faces that aren't polar, each in its smallest cell. In rev-vdW-DF2's tests of this slab with Cl, CO and an adatom, a finer k-mesh than the energies' moved an energy of adsorption by up to 0.02 eV (0.7%), a wider cell (where the site was the same) by 0.006 eV (0.3%), and more held layers by 0.03 eV (1.1%), where the percentages are of those energies' mean size. Vibrations are taken on a rigid slab, so by the reduced mass the stretch of a bond to one of its N, other than H's, can be a quarter or more too low. The film is taken to be this form of the crystal, though it may grow in another, or be amorphous.", "method": "Plane-wave PAW DFT in our DFT code. rev-vdW-DF2 made the structures and vibrations, from starts that learned potentials proposed, and r²SCAN+rVV10, optB88-vdW and RPBE are single points on those structures. optB88-vdW is close kin to rev-vdW-DF2, so their agreement shows little, and RPBE has no dispersion, so it binds large fragments too weakly. A star marks what is adsorbed. Each fragment is alone in its cell on a clean face, where a film that grows is crowded and rough. Energies are electronic, with no zero-point energy unless they say so. The slab is Ta48N48, with its lowest 56 atoms held, in a cell of 1.12 nm² by 27.5 Å, with a dipole correction. Its k-mesh is 2×2 shifted for structures and 3×3 shifted for energies, which are extrapolated from a Gaussian smearing of 0.2 eV. Each energy had a search for lower electronic states. rev-vdW-DF2's also tested for a magnet, and the other methods have spin only where it found one. Wavenumbers are with the slab held still, so by the reduced mass the stretch of a bond to one of its atoms is too low, by up to about half where that atom is much the lighter. Reactants and products are each at their lowest found, and apart, from runs that aren't among those timed here. Atoms count as bonded within 1.22 times the sum of their covalent radii plus 0.1 Å, and hollows of different stacking aren't told apart.", "search": "The learned potential PET-MAD began 18 scans and 40 guesses with the bonds half made, and refined the lowest, which it also tried at 24 other places. Another learned potential climbed from 32 copies of the lowest tops. DFT tried 4 of the lowest paths, and a lower one may exist. Moves between sites and conformers are taken to be faster than the step. One calculator jumped between all these structures, which is the likely cause of any warning on its trajectory's energy.", "known_errors": ["Against 15 barriers of small molecules on Ru, Rh, Ir and NiAl, derived from measurements (three are those of functionals that match molecular beams, one of them RPBE), the mean absolute error was 0.41 eV (46% of the mean size) in rev-vdW-DF2, 0.50 (55%) in r²SCAN+rVV10, 0.35 (39%) in optB88-vdW and 0.16 (18%) in RPBE. On average rev-vdW-DF2 put the 7 from the gas 0.56 eV (77%) too low, the 5 splittings on the surface 0.29 eV (31%) too low and the 3 recombinations 0.28 eV (22%) too high. In rev-vdW-DF2, 29 differences between them of over 0.2 eV (0.87 on average) were 58% off, and 86% had the right sign. So rev-vdW-DF2 missed our pass mark (0.2 eV and 25%, with differences under 50% off and 85% right in sign). RPBE met it. Trends between faces are barely tested. No measured case had a halogen, a precursor or a large ligand, or was on Mo or a silicide.", "In all 26 whole reactions that were checked against tabulated enthalpies (of metal halides, carbonyls and RuO₄), all four methods put the way from the gaseous precursor to the film too far uphill, by a mean 1.6 to 1.9 eV a molecule (47% to 57% of the mean size). Their spread doesn't show this error, and how it's shared among the steps is unknown.", "A random 162 steps were searched again on PET-MAD alone, about three times as hard and from another seed. In rev-vdW-DF2 its top was over 0.1 eV lower (about 14% of a typical barrier) in 24, and that much higher in 11. Only 10 of the lower ones were converged saddles that lead to the products, and those were at most 0.5 eV lower.", "As a test of the program alone, VASP made r²SCAN+rVV10 single points on the same structures for 1099 steps of smaller fragments without spin. Its barriers differed from our DFT code's by a mean 0.004 eV (0.6% of their mean size), and by at most 0.03."], "outcome": "The top is a saddle that was converged on DFT's forces, with a negative curvature along its mode. DFT relaxations from its two sides gave the structures before and after it. Those could stop at 0.05 eV/Å, so either may be a shelf and no true minimum.", "top_above_the_reactants_eV": {"rev-vdW-DF2": 0.03, "r²SCAN+rVV10": 0.04, "optB88-vdW": 0.03, "RPBE": 0.0, "range": "0.04 eV, of values near zero (0.01 eV without RPBE)"}, "reaction_energy_eV": {"rev-vdW-DF2": -2.36, "r²SCAN+rVV10": -2.53, "optB88-vdW": -2.4, "RPBE": -2.32, "range": "0.21 eV, 9% of their mean size (0.17 eV without RPBE)", "signs": "agree"}, "rates": {"about": "By transition-state theory, at kT/h over the highest in free energy of the top and the two sides, with no tunnelling, diffusion or count of equivalent paths. Where two fragments meet, a constant is per site, and is to be multiplied by both coverages. The adsorbate's atoms vibrate harmonically on a rigid slab, with imaginary modes and those under 50 cm⁻¹ raised to that, which understates the entropy of what is loosely bound.", "°C": [200, 300, 400], "forward": {"rev-vdW-DF2_zero_point_change_to_the_top_eV": 0.0, "rev-vdW-DF2_prefactor_over_the_top_at_300_°C_per_s": "2.4e+12", "log10_rate_constant_per_s": {"rev-vdW-DF2": [12.0, 12.1, 12.2], "r²SCAN+rVV10": [12.0, 12.1, 12.1], "optB88-vdW": [12.1, 12.2, 12.2], "RPBE": [12.4, 12.4, 12.4], "range": [0.4, 0.3, 0.3], "range_without_RPBE": [0.1, 0.1, 0.1]}}, "backward": {"rev-vdW-DF2_zero_point_change_to_the_top_eV": 0.05, "rev-vdW-DF2_prefactor_over_the_top_at_300_°C_per_s": "2.6e+11", "log10_rate_constant_per_s": {"rev-vdW-DF2": [-14.6, -10.1, -6.9], "r²SCAN+rVV10": [-16.5, -11.7, -8.3], "optB88-vdW": [-15.0, -10.4, -7.2], "RPBE": [-13.8, -9.4, -6.4], "range": [2.7, 2.3, 1.9], "range_without_RPBE": [1.9, 1.6, 1.4]}}}, "in_rev-vdW-DF2": {"apart": {"Ta(NH)Cl5*": "Ta to 4 Ta; Cl to 1 Ta (×3); N to 2 Ta", "Ta(NH)Cl4*": "Ta to 1 N and 2 Ta; Cl to 1 Ta (×3); N to 2 Ta", "Cl*": "Cl to 2 Ta"}, "along_the_path": {"before": {"eV_against_the_top_on_the_structures_mesh": -0.03, "parting_Ta1–Cl5_Å": 2.66, "bonded": "Ta to 4 Ta; Cl to 1 Ta (×3); N to 2 Ta"}, "top": {"eV_against_the_top_on_the_structures_mesh": 0.0, "parting_Ta1–Cl5_Å": 3.0, "bonded": "Ta to 3 Ta; Cl to 1 Ta (×3); N to 2 Ta"}, "after": {"eV_against_the_top_on_the_structures_mesh": -0.79, "parting_Ta1–Cl5_Å": 4.67, "bonded": "Ta to 2 Ta; Cl to 1 Ta (×2); Cl to 2 Ta; N to 2 Ta"}}, "at_the_top": {"bonds_to_the_slab_Å": {"Ta1–Ta(s)": [3.24, 3.42, 3.54], "Cl2–Ta(s)": [2.56], "Cl3–Ta(s)": [2.54], "Cl5–Ta(s)": [2.37], "N7–Ta(s)": [2.1, 2.14]}, "own_bonds_Å": {"Ta1–Cl2": 2.4, "Ta1–Cl3": 2.5, "Ta1–Cl4": 2.36, "Ta1–Cl5": 3.0, "Ta1–Cl6": 2.36, "Ta1–N7": 2.06, "N7–H8": 1.03}, "bader_charge_e": -1.73, "bader_charges_e": {"Ta1": 2.08, "Cl2": -0.56, "Cl3": -0.56, "Cl4": -0.53, "Cl5": -0.58, "Cl6": -0.52, "N7": -1.41, "H8": 0.36}, "work_function_eV": {"clean": 4.28, "with_it": 5.47}, "d_band_centre_of_the_bonded_atoms_when_clean_eV": 0.9, "largest_move_of_a_slab_atom_Å": 0.2, "wavenumbers_cm-1": "72i 46 54 81 95 99 108 126 147 178 193 220 239 269 294 298 315 342 493 501 620 765 1022 3286", "structure_Å": "Ta1 0.00 0.00 1.97; Cl2 -2.25 -0.82 1.75; Cl3 -0.57 2.44 2.00; Cl4 2.07 -0.68 2.86; Cl5 -0.03 -2.99 1.89; Cl6 -0.65 0.22 4.22; N7 1.28 0.86 0.60; H8 2.14 1.13 1.09; Ta(s) 1.60 -0.21 -1.19; Ta(s) -1.84 -0.18 -0.69; Ta(s) 0.25 2.44 -0.41; Ta(s) 0.34 -2.78 -0.44"}}, "doubts": ["Some of these results are doubtful; see the notes after them."], "notes_on_the_results": {"doubts": ["Ta(NH)Cl4* is 0.61 eV higher in rev-vdW-DF2 in the lowest pose found with no bond past the usual limit."]}, "run_times": ["a search for a fragment's poses with the learned potential PET-MAD (104 atoms): 1,385 s on 16 vCPUs (Intel Xeon).", "a search for a step's saddles with the learned potential PET-MAD (104 atoms): 1,376 s on 16 vCPUs (Intel Xeon).", "rev-vdW-DF2 search for a saddle and its ends in our DFT code, with the learned potential PET-MAD choosing the steps, 2 runs (104 atoms): 816 to 1,960 s each on 16 vCPUs (AMD EPYC).", "rev-vdW-DF2 relaxation of a slab in our DFT code (96 atoms): 72 s on 16 vCPUs (AMD EPYC).", "rev-vdW-DF2 single point on a slab in our DFT code, with a search for lower electronic states, 3 runs (96 to 104 atoms): 88 to 1,046 s each on 16 vCPUs (AMD EPYC, Intel Xeon).", "r²SCAN+rVV10 single point on a slab in our DFT code, with a search for lower electronic states, 2 runs (96 to 104 atoms): 280 to 393 s each on 16 vCPUs (AMD EPYC).", "optB88-vdW single point on a slab in our DFT code, with a search for lower electronic states, 2 runs (96 to 104 atoms): 120 to 127 s each on 16 vCPUs (AMD EPYC, Intel Xeon).", "RPBE single point on a slab in our DFT code, with a search for lower electronic states, 2 runs (96 to 104 atoms): 103 to 399 s each on 16 vCPUs (Intel Xeon).", "searches for saddles and their ends with a learned potential, and not DFT (104 atoms): 37 s on one shared H100.", "rev-vdW-DF2 force constants of an adsorbate by finite differences in our DFT code, 2 runs (104 atoms): 596 to 997 s each on 16 vCPUs (AMD EPYC, Intel Xeon)."]}